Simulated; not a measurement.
{"formula": "Y2WO6", "space_group": "P2/c", "property": "a calculation that gave no result", "of": {"calculation": "a search for hops corrected by DFT", "settings": {"ion": "Y", "by": "vacancy", "directions": 1}}, "method": {"name": "a search for hops corrected by DFT, for the crystal as relaxed in r²SCAN", "program": "UPET 0.3.1, and the DFT code"}, "notes": ["The remaining notes are on the crystal's structure and ground state.", "In a wide-gap oxide of Ti, V, Nb, Ta, Mo or W, the gap in r²SCAN is typically 0 to 15% below the measured edge of absorption, by our tests."], "structure": {"cell": {"a": 7.621, "b": 5.339, "c": 11.363, "beta": 104.45}, "sites": [["Y", "2e", 0, 0.182, 0.25], ["Y", "2f", 0.5, 0.2374, 0.25], ["Y", "4g", 0.2985, 0.3113, 0.9222], ["W", "4g", 0.221, 0.2469, 0.613], ["O", "4g", 0.0094, 0.1418, 0.8883], ["O", "4g", 0.1346, 0.3482, 0.4525], ["O", "4g", 0.2103, 0.4872, 0.2281], ["O", "4g", 0.2849, 0.037, 0.7712], ["O", "4g", 0.3516, 0.0208, 0.0702], ["O", "4g", 0.437, 0.4627, 0.6036]], "relaxed_in": "r²SCAN", "starting_structure": "a calculated one from the Materials Project"}, "ground_state": {"method": "r²SCAN", "program": "dft", "energy_above_hull_meV_per_atom": 0, "magnetic_order": "none"}, "notes_on_the_results": {"notes": ["No barrier is given for Y by vacancies, since DFT didn't settle the saddle in 10 steps from the learned potential's structure. The search ran in the learned potential PET-MAD, in a supercell of 72 atoms that repeats every 9.3 Å, with the crystal's lattice held. The vacancy is made by removing Y³⁺, against a uniform background charge. A real vacancy may take a lower charge than that. As the potential relaxes it, without DFT, the vacancy is lowest at Y3. It is 0.07 eV higher at Y1 and 0.64 eV higher at Y2. In r²SCAN, with the potential's correction for the cell's size, Y1 is the lowest, and Y3 is 0.01 eV higher. Energies are counted from the vacancy's lowest form, and the potential's values, with the same correction for the cell's size, are in brackets. Those values and all of the potential's other figures below come from structures that the potential relaxed and DFT didn't. The potential's figures are counted from its own lowest form, which it puts 0.07 eV below the one that is lowest in r²SCAN. The vacancy's hops calculated in r²SCAN are one from Y1 to Y3, of 3.75 Å, with its saddle at 2.40 eV (2.35); one from Y1 to Y3, of 3.70 Å, at 2.66 eV (2.46); one from Y3 to Y2, of 3.67 Å, at 3.00 eV (2.92); one from Y1 to Y3, of 4.87 Å along ⟨2 1 −2⟩, at 3.32 eV (2.97). DFT's steps broke off before they had settled the saddle at 3.32 eV, so that energy is only the last step's, and is no result. The potential's own energies, on structures that it relaxed and DFT didn't, give 2.46 eV. Taken as they stand, DFT's give a path along b at 2.66 eV, which includes +0.14 eV for the cell's size, from structures that the potential relaxed and DFT didn't. That figure comes from a run that broke down, so it is no result. In the supercell the potential has 2.43 eV for the saddle that limits its own easiest path, and on the same structures, with no atom moved, a second potential, PET-OMat, has 2.43 eV."]}, "run_times": {"this_calculation": ["The learned potential PET-MAD, relaxations and nudged elastic bands for a vacancy's hops, then single points of the smaller cell in PET-OMat (71 atoms, at least 8 paths, minima and saddles relaxed again with 287 atoms): 9.9 min on 16 vCPUs (AMD EPYC).", "The learned potential PET-MAD, finite-difference Hessian to precondition DFT's steps, 6 runs (71 atoms): 47 to 83 s each on 4 vCPUs, summing to 6.9 min.", "r²SCAN single point, 27 runs (71 atoms, 1 k-point, charged cell): 14 to 25 s each on 4 vCPUs (AMD EPYC), summing to 7.8 min.", "Together these used 3.6 vCPU-hours."]}}